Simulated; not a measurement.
{"formula": "CsTaN2", "space_group": "Fd-3m", "property": "relaxed structure and formation energy", "method": {"name": "r²SCAN", "program": "dft", "known_error": "On compounds other than oxides and halides in our tests, it missed measured formation enthalpies by 0.06 eV per atom and volumes by 1.6% on average. Its competing phases and elements may have used any of our builds. Put on one zero, their energies agreed within 0.13 meV per atom in nine of ten, but about one magnetic run in fifty ended in another state."}, "notes": ["A learned potential took the relaxation's first steps, and DFT finished it. No distortion of lower symmetry was looked for, except any that an order of spins or orbitals brings, so the crystal may be unstable against one.", "The values with spin–orbit coupling rest on a further run, with no atom moved. All the others leave it out.", "The hull is built from a list of measured and predicted phases of these elements, in the same method. Most of those were relaxed by a learned potential and then loosely by DFT, which in a few left the potential's cell as it was.", "In our tests the cohesive energies of 22 transition metals missed by 0.4 eV per atom on average, and a compound carries its elements' errors in proportion.", "The formation energy is relative to bcc Cs, bcc Ta and N₂ molecules.", "The gap in r²SCAN is typically 20 to 30% too narrow, by our tests."], "values": {"formation_energy_eV_per_atom": -1.123, "energy_above_hull_meV_per_atom": 0, "cohesive_energy_eV_per_atom": 5.68, "band_gap_eV": 2.52, "gap_is_direct": false, "least_direct_gap_eV": 2.54, "density_g_per_cm3": 6.47, "volume_Å3_per_atom": 21.92, "magnetic_order": "none", "formation_energy_with_spin_orbit_eV_per_atom": -1.12, "band_gap_with_spin_orbit_eV": 2.45, "least_direct_gap_with_spin_orbit_eV": 2.46, "dimensions_of_bonding": 3, "is_polar": false, "nearest_neighbours_Å": {"Ta–N": 1.92, "Cs–N": 3.68}, "neighbours": {"Cs": "12 N at 3.68 Å", "Ta": "4 N at 1.92 Å [TaN₄ tetrahedron]", "N": "2 Ta at 1.92 Å (180° apart) and 6 Cs at 3.68 Å"}, "shortest_distances_of_other_pairs_Å": {"Cs–Cs": 3.85, "Cs–Ta": 3.85, "Ta–Ta": 3.85}, "lowest_mixture_of_other_formulas": [{"formula": "Ta3N5", "space_group": "Cmcm", "share_of_atoms": 0.667, "formation_energy_eV_per_atom": -1.274, "structure_is_from": "the Materials Project"}, {"formula": "Cs", "share_of_atoms": 0.208}, {"formula": "CsN2", "space_group": "Immm", "share_of_atoms": 0.125, "formation_energy_eV_per_atom": -0.231, "structure_is_from": "our own calculations"}], "energy_above_that_mixture_meV_per_atom": -245}, "measured": ["Measured: band gap 2.2 eV (powder, diffuse reflectance)."], "structure": {"origin_choice": 2, "cell": {"a": 8.885}, "sites": [["Cs", "8a", 0.125, 0.125, 0.125], ["Ta", "8b", 0.375, 0.375, 0.375], ["N", "16d", 0.5, 0.5, 0.5]], "relaxed_in": "r²SCAN", "before_relaxation": {"source": "a calculated one from the Open Quantum Materials Database", "space_group": "Fd-3m", "origin_choice": 2, "cell": {"a": 8.922}, "sites": [["Cs", "8a", 0.125, 0.125, 0.125], ["Ta", "8b", 0.375, 0.375, 0.375], ["N", "16d", 0.5, 0.5, 0.5]]}}, "notes_on_the_results": {"notes": ["Through its 4 N, Ta shares corners with 4 Ta (Ta–N–Ta 180°). That count leaves out Cs.", "Another structure of this formula, one from the Materials Project in space group I-42d, lies 5 meV per atom below the crystal, which counts as a tie, and its volume is about 3% smaller.", "The relaxed crystal is itself among the listed phases, one built by analogy with a form of CsNbN₂.", "No moments survive from a start with parallel spins.", "The band gap is indirect, from L to Γ. The least direct gap lies at Γ."]}, "run_times": {"relaxation_and_ground_state": ["The learned potential PET-MAD, first guess at the structure, which DFT may not use (8 atoms): 8 s on 4 vCPUs (AMD EPYC).", "r²SCAN single point, 3 runs (8 atoms): from 13 s (4×4×4 k-mesh) to 22 s (4×4×4 k-mesh, spin-polarised) on 4 vCPUs (Intel Xeon), summing to 54 s.", "r²SCAN relaxation (8 atoms, 4×4×4 k-mesh, 4 steps): 10 s on 4 vCPUs (Intel Xeon).", "r²SCAN single point with band energies, 2 runs (8 atoms, 4×4×4 k-mesh): 6 s (bands at 32 k-points) and 19 s (bands at 12 k-points) on 4 vCPUs (Intel Xeon).", "r²SCAN+SOC single point with band energies (8 atoms, 4×4×4 k-mesh, bands at 7 k-points): 14 s on 4 vCPUs (Intel Xeon).", "Together these used 7.4 vCPU-minutes."]}}